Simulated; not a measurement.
{"formula": "Mg5ZrPd6", "space_group": "Immm", "property": "surface energy and work function", "of": {"face": "(1 0 0)", "termination": "Mg5ZrPd6, with Mg5ZrPd6 at 2.29 Å beneath it as cut"}, "method": {"name": "r²SCAN on a slab", "program": "dft", "known_error": "In our r²SCAN tests, work functions were 0.2 eV too low on average and up to 0.7 (37 faces of 16 crystals), and five elements' mean surface energies within 21% of measurement; compounds' are untested."}, "notes": ["The surface stress is rough: in our test on one face of a metal, it went from 0.8 to 1.9 N/m with the mesh and the thickness.", "The cut breaks 23.3 Mg–Pd (2.77 to 2.79 Å), 14.0 Pd–Pd (3.21 to 3.23 Å), 9.3 Mg–Mg (3.19 to 3.22 Å), 4.7 Mg–Zr (3.24 Å) and 4.7 Zr–Pd (2.79 Å) bonds per nm², for the two new faces together.", "The slab is bare and stoichiometric. A learned potential (PET-OMat) chose its cut and starting positions, from which r²SCAN relaxed it. A reconstruction may have been missed, and no other thickness was tried."], "values": {"surface_energy_J_per_m2": 1.22, "work_function_eV": 4.08, "tensile_surface_stress_averaged_over_directions_N_per_m": 1.3, "outer_atoms_move_out_from_slab_middle_A": {"Pd": -0.19, "Mg": {"least": 0.0, "greatest": 0.15}, "Zr": -0.07}}, "structure": {"cell": {"a": 4.577, "b": 6.321, "c": 13.556}, "sites": [["Mg", "2a", 0, 0, 0], ["Mg", "4i", 0, 0, 0.3313], ["Mg", "4j", 0.5, 0, 0.1669], ["Zr", "2d", 0.5, 0, 0.5], ["Pd", "4h", 0, 0.2521, 0.5], ["Pd", "8l", 0, 0.2513, 0.1657]], "relaxed_in": "r²SCAN", "starting_structure": "a calculated one from the Alexandria database", "slab": {"atoms": 60, "thickness_A": 11.4, "surface_cell": {"a": 6.32, "b": 13.56, "gamma": 90.0}}}, "ground_state": {"method": "r²SCAN", "program": "dft", "energy_above_hull_meV_per_atom": 2, "magnetic_order": "none"}, "run_times": {"this_property": ["The learned potential PET-OMat, first guess at the structure, which DFT may not use (12 atoms): 7 s on 4 vCPUs (AMD EPYC).", "The learned potential PET-OMat, screening and relaxations of candidate slabs, 3 runs (at most 112 atoms): from 28 s (1 face) to 4.4 min (15 faces) on 16 vCPUs, summing to 5.9 min.", "r²SCAN relaxation in a fixed cell, 4 runs (cell with vacuum): from 18 s (24 atoms, 48 k-points, 5 steps) to 1.7 min (48 atoms, 20 k-points, 4 steps) on 16 vCPUs, summing to 3.5 min.", "r²SCAN single point, 8 runs: from 23 s (24 atoms, 108 k-points, cell with vacuum) to 1.7 min (12 atoms, 1,044 k-points) on 16 vCPUs, summing to 6.3 min.", "Together these used 4.2 vCPU-hours.", "These runs were for 4 cuts of its faces together."]}}